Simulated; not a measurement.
{"formula": "Ba2Mg5Sn3", "space_group": "Ibam", "property": "Mössbauer parameters", "of": {"nucleus": "119Sn"}, "method": {"name": "r²SCAN", "program": "dft", "known_error": "In our tests its isomer shifts missed 27 measured ones by 0.12 mm/s on average, and its splittings were typically a quarter off, and too large for tin(II)."}, "notes": ["The parameters are for atoms at rest. Velocities are for the γ ray of 23.87 keV. The splitting has the sign of eQVzz, for the excited level's tabulated quadrupole moment Q of −132 mb (Stone, IAEA, INDC(NDS)-0833, 2021). A site's number counts its element's sites in the structure's order.", "The isomer shift is against CaSnO₃ or SnO₂, from the density at the nucleus by a straight line that is fitted to the measured shifts of 27 sites. How well it ranks similar crystals hasn't been tested.", "Spin–orbit coupling is left out, which can move the gradients at and beside Sn. In our tests it moved some heavy elements' by next to nothing, and Bi's in Bi₂Se₃ by over half.", "Where the asymmetry is near 1, the signs and Vzz's axis say little."], "structure": {"cell": {"a": 12.426, "b": 13.946, "c": 6.868}, "sites": [["Ba", "8j", 0.2408, 0.3766, 0], ["Mg", "4a", 0, 0, 0.25], ["Mg", "8g", 0, 0.2351, 0.25], ["Mg", "8j", 0.1285, 0.6241, 0], ["Sn", "4b", 0.5, 0, 0.25], ["Sn", "8j", 0.1412, 0.122, 0]], "relaxed_in": "r²SCAN", "starting_structure": "a calculated one from the Alexandria database"}, "values": {"sites": {"Sn1": {"isomer_shift_mm_per_s": 2.12, "quadrupole_splitting_mm_per_s": 1.65, "Vzz_1e21_V_per_m2": -19.5, "asymmetry": 0.36, "Vzz_axis": "along a"}, "Sn2": {"isomer_shift_mm_per_s": 1.86, "quadrupole_splitting_mm_per_s": -0.08, "Vzz_1e21_V_per_m2": 0.85, "asymmetry": 0.85, "Vzz_axis": "at 37° to its shortest bond (to Mg)"}}, "mean_isomer_shift_mm_per_s": 1.94}, "ground_state": {"method": "r²SCAN", "program": "dft", "energy_above_hull_meV_per_atom": 41, "magnetic_order": "none"}, "notes_on_the_results": {"notes": ["At Sn2, a coarser mesh of k-points changes the quadrupole splitting by 0.01 mm/s.", "By Löwdin's projections, Sn1's valence shell holds 1.65 s and 3.58 p electrons, of which the p orbital along the axis of Vzz holds 1.36 electrons, and the two across it 1.11 each on average; Sn2's valence shell holds 1.58 s and 3.99 p electrons, of which the p orbital along the axis of Vzz holds 1.35 electrons, and the two across it 1.32 each on average. These counts move charge from anions to cations, so they compare only between sites with like neighbours, and to about 0.03 electron. In our tests such counts followed large changes of a gradient, but not always those of about 10%. In a few test crystals an s electron was worth about +3.6 mm/s of shift, and a p electron −0.4."]}, "run_times": {"this_property": ["r²SCAN single point with electric field gradients, 2 runs (20 atoms): 11 s (144 k-points) and 16 s (375 k-points) on 16 vCPUs (AMD EPYC).", "r²SCAN single point (20 atoms, 144 k-points): 21 s on 16 vCPUs (AMD EPYC).", "Together these used 13 vCPU-minutes."]}}